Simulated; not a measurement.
{"formula": "PmAgCr2O8", "space_group": "I-4m2", "property": "relaxed structure and formation energy", "method": {"name": "r²SCAN", "program": "our DFT code", "known_error": "On compounds of trivalent lanthanides with 4f in the core in our tests, it missed measured volumes by 1.5% and five formation enthalpies by 0.1 eV per atom on average. Its competing phases and elements may have used any of our builds. Put on one zero, their energies agreed within 0.13 meV per atom in nine of ten, but about one magnetic run in fifty ended in another state."}, "notes": ["A learned potential took the relaxation's first steps, and DFT finished it. No distortion of lower symmetry was looked for, except any that an order of spins or orbitals brings, so the crystal may be unstable against one.", "The hull is built from a list of measured and predicted phases of these elements, in the same method. Most of those were relaxed by a learned potential and then loosely by DFT, which in a few left the potential's cell as it was.", "The density takes Pm's mass number as 145.", "A label such as Cr1 counts that element's sites, in the structure's order.", "Our list of phases has no other structure of this formula, so none was compared.", "Pm is calculated as trivalent, with its 4f electrons held in the core, so their moment and levels are left out. Its PAW file is pslibrary's, regenerated with an added f projector that was set by agreement with VASP.", "Holding 4f in the core leaves false steps in formation energy from one lanthanide to the next. In our tests against measurement, and relative to La₂O₃, the sesquioxides in plain r²SCAN are bound too weakly by 0.4 eV for each Pr, 0.25 for Nd and 0.1 for Sm, and too strongly by up to 0.1 for Tb to Er and 0.2 for Tm. Gd's and Lu's, with 4f in the valence, are 0.15 and 0.2 too weak on that scale. The steps are smaller in alloys. The energy above the hull mostly cancels these steps. A frozen 4f shell overstates the lanthanides' contraction. In our r²SCAN tests against measured cells, insulators' volumes were typically 2% too large with Pr or Nd and 1 to 2% too small with Dy to Tm, against 0.5% too large with Y, La or Lu.", "Promethium has no stable isotope, so this crystal is radioactive.", "The gap in r²SCAN is typically 20 to 30% too narrow, by our tests."], "structure": {"cell": {"a": 7.246, "c": 6.387}, "sites": [["Ag", "2a", 0, 0, 0], ["Pm", "2c", 0, 0.5, 0.25], ["Cr", "2b", 0, 0, 0.5], ["Cr", "2d", 0, 0.5, 0.75], ["O", "8i", 0.1841, 0, 0.6491], ["O", "8i", 0.323, 0, 0.0875]], "relaxed_in": "r²SCAN", "before_relaxation": {"source": "a calculated one from the Alexandria database", "space_group": "I-4m2", "cell": {"a": 7.334, "c": 6.459}, "sites": [["Ag", "2a", 0, 0, 0], ["Pm", "2c", 0, 0.5, 0.25], ["Cr", "2b", 0, 0, 0.5], ["Cr", "2d", 0, 0.5, 0.75], ["O", "8i", 0.186, 0, 0.6484], ["O", "8i", 0.3231, 0, 0.0856]]}}, "values": {"formation_energy_eV_per_atom": -2.102, "energy_above_hull_meV_per_atom": 0, "band_gap_eV": 1.5, "gap_is_direct": true, "least_direct_gap_eV": 1.5, "density_g_per_cm3": 4.8, "volume_Å3_per_atom": 13.97, "magnetic_order_without_4f_moments": "none", "dimensions_of_bonding": 3, "is_polar": false, "nearest_neighbours_Å": {"Cr–O": 1.64, "Pm–O": 2.38, "Ag–O": 2.41}, "neighbours": {"Ag": "8 O (4 at 2.41 and 4 at 2.61 Å)", "Pm": "8 O (4 at 2.38 and 4 at 2.51 Å) [PmO₈ triangular dodecahedron]", "Cr1": "4 O at 1.64 Å [CrO₄ tetrahedron]", "Cr2": "4 O at 1.65 Å [CrO₄ tetrahedron, angles 102 to 113°]", "O1": "1 Cr at 1.64 Å, 1 Pm at 2.38 Å and 1 Ag at 2.61 Å", "O2": "1 Cr at 1.65 Å, 1 Ag at 2.41 Å and 1 Pm at 2.51 Å"}, "shortest_distances_of_other_pairs_Å": {"Ag–Cr": 3.19, "Pm–Cr": 3.19, "Ag–Pm": 3.96, "Cr–Cr": 3.96}, "lowest_mixture_of_other_formulas": [{"formula": "Pm2Cr3O12", "space_group": "Fddd", "share_of_atoms": 0.708, "formation_energy_eV_per_atom": -2.466, "structure_is_by_analogy": true}, {"formula": "Ag2CrO4", "space_group": "Pnma", "share_of_atoms": 0.292, "formation_energy_eV_per_atom": -1.17, "structure_is_from": "the Materials Project"}], "energy_above_that_mixture_meV_per_atom": -14}, "notes_on_the_results": {"notes": ["Through its 8 O, Ag shares edges with 4 Pm and 2 Cr, and corners with 4 Cr. Through its 8 O, Pm shares edges with 4 Ag and 2 Cr, and corners with 4 Cr. Through its 4 O, Cr1 shares edges with 2 Ag, and corners with 4 Pm. Through its 4 O, Cr2 shares edges with 2 Pm, and corners with 4 Ag.", "The formation energy is relative to fcc Ag, double hcp Pm, antiferromagnetic bcc Cr and O₂ molecules.", "No moments survive from a start with parallel spins.", "The band gap is direct, at Γ."]}, "run_times": {"relaxation_and_ground_state": ["The learned potential PET-OMat, first guess at the structure, which DFT may not use (12 atoms): 15 s on 4 vCPUs (AMD EPYC).", "Our DFT code, r²SCAN single point, 2 runs (12 atoms): 21 s (4×4×4 k-mesh, spin-polarised) and 21 s (6×6×6 k-mesh) on 4 vCPUs (Intel Xeon).", "Our DFT code, r²SCAN relaxation (12 atoms, 4×4×4 k-mesh, 5 steps): 19 s on 4 vCPUs (Intel Xeon).", "Our DFT code, r²SCAN single point with band energies, 2 runs (12 atoms, 4×4×4 k-mesh): 10 s (bands at 3 k-points) and 32 s (bands at 60 k-points) on 4 vCPUs (Intel Xeon).", "Together these used 7.9 vCPU-minutes."]}}